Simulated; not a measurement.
{"formula": "LaTaO4", "space_group": "Cmc2_1", "property": "point defect", "of": {"defect": "N on O's site", "site": ["O", "4a", 0, 0.4692, 0.3901]}, "method": {"name": "r²SCAN supercell at one k-point, searched from several starting structures in PBEsol, corrected for its size, and set against HSE06's band edges, with the energies of the states that are stable or nearly so from a larger supercell of 120 atoms", "program": "VASP 6.6.1, with our DFT code for the band edges and the permittivity, and pydefect 0.10.1 for the correction", "known_error": "Twenty-four acceptors' levels were 0.26 eV from measured ones on average, and mostly too deep; formation energies were 0.5 eV off for Schottky and Frenkel pairs, nearly all in halides, and a like calculation of neutral oxygen vacancies was 0.8 eV off; those tests had no larger supercell, with which 21 acceptors' error fell from 0.22 to 0.16 eV."}, "notes": ["The remaining notes are on the crystal's structure and ground state.", "In a wide-gap oxide of Ti, V, Nb, Ta, Mo or W, the gap in r²SCAN is typically 0 to 15% below the measured edge of absorption, by our tests."], "caution": "Some of these results are doubtful; see the notes after them.", "structure": {"cell": {"a": 3.952, "b": 14.707, "c": 5.649}, "sites": [["La", "4a", 0, 0.1712, 0], ["Ta", "4a", 0, 0.4148, 0.0473], ["O", "4a", 0, 0.0865, 0.5801], ["O", "4a", 0, 0.301, 0.2536], ["O", "4a", 0, 0.3367, 0.7804], ["O", "4a", 0, 0.4692, 0.3901]], "relaxed_in": "r²SCAN", "starting_structure": "a measured one from the Crystallography Open Database"}, "values": {"host_band_gap_eV": 4.91, "stable_charges": null, "transition_levels": [{"charges": "+3/+2", "above_valence_band_eV": 1.23, "below_conduction_band_eV": 3.68}, {"charges": "+2/+1", "above_valence_band_eV": null, "below_conduction_band_eV": null}, {"charges": "+1/-1", "above_valence_band_eV": null, "below_conduction_band_eV": null}], "formation_energy_with_fermi_level_at_valence_band_top_eV": {"+3": -3.72, "+2": -2.49, "+1": null, "0": 2.29, "-1": 4.07}, "formation_energy_with_fermi_level_in_mid_gap_eV": null, "growth_for_these_energies": {"favours_the_defect": "most", "chemical_potentials_from_elements_at_0_K_eV": {"N": -1.03, "O": -3.96}, "in_equilibrium_with": ["N₂ gas at 1000 K and 1 bar", "solid La₃TaO₇ from the Materials Project", "solid TaN from the Materials Project"]}, "unpaired_electrons": {"+3": 0, "+2": 1, "+1": 0, "-1": 0}, "capture_of_a_carrier": {"charge_before": 0, "captures": "electron", "zero_phonon_line_eV": 3.13, "relaxation_energy_eV": 1.35, "mean_phonon_energy_meV": 54, "huang_rhys_factor": 24.9, "classical_barrier_to_nonradiative_capture_eV": 0.59, "emission_peak_if_radiative_eV": 1.78, "emission_width_at_300_K_eV": 0.72}}, "ground_state": {"method": "r²SCAN", "program": "our DFT code", "energy_above_hull_meV_per_atom": 0, "magnetic_order": "none"}, "notes_on_the_results": {"notes": ["The perfect crystal gains by a distortion that a defect or a carrier set off in another calculation, so it is probably unstable at 0 K, and these numbers are for the undistorted form.", "Charges from +3 to −1 were calculated, in a supercell of 60 atoms whose images lie 9.5 Å apart. There, at one mean-value k-point, away from Γ, VASP relaxed 85 defect structures with PBEsol, and then, with r²SCAN, the best at each charge that the defect held. A relaxation stops, often at its first step in the second functional, once it is predicted to gain under 4 meV more in the first or 8 meV in the second, and that gain is counted. One that runs out of steps may have up to 50 meV left. The size correction (after Kumagai and Oba) uses a static permittivity of 27 to 67 by axis. Each of three sites of O had its own search through the charges. The numbers here are for the site O4, on which the defect costs least in r²SCAN, to within 0.05 eV, at a charge of +2. Of the four sites that O has, only three were calculated.", "Aligned by the mean electrostatic potential, HSE06's valence-band top lies 0.69 eV below r²SCAN's, and its conduction-band bottom 0.35 eV above r²SCAN's, whose gap is 3.87 eV with the supercell's settings. These values leave out spin–orbit coupling, which narrows the ground state's gap by 0.05 eV. Unless it is said below, a deep level stays put while those edges move, so its depth changes by that edge's shift.", "With r²SCAN, VASP also relaxed the states that are stable or nearly so in a larger supercell, of 120 atoms whose images lie 12.3 Å apart, and corrected them likewise. That changed their energies by −0.39 eV at +3, −0.20 eV at +2, −0.02 eV at +1, 0.00 eV at 0 and −0.02 eV at −1. The results include those changes, while the structures, the relaxation that follows a capture and any other state's energy are the first cell's. Counting from the valence-band top, the first cell alone gave (+3/+2) at 1.05 eV; (+2/−1) at 2.12 eV. Not all of that is settled. A still larger cell might move (+3/+2) by up to as much again, either way.", "At a charge of −1, it has 2 Ta at 1.90 to 2.02 Å, where O had 2 Ta at 1.92 to 2.10 Å. At a charge of +2, with one unpaired electron and 81% of the atoms' spin on one N and one O, it has 1 O at 1.35 Å and 2 Ta at 2.05 to 2.18 Å, where O had 2 Ta at 1.92 to 2.10 Å, and lies 0.9 Å off the site, and one O atom has moved 1.3 Å towards the defect's site. At a charge of +3, it has 1 O at 1.26 Å and 2 Ta at 2.10 to 2.23 Å, where O had 2 Ta at 1.92 to 2.10 Å, and lies 0.9 Å off the site, and 2 O atoms have moved 0.9 to 1.2 Å towards the defect's site.", "At a charge of 0 the defect can capture an electron from the conduction-band bottom, which frees 3.13 eV. The atoms then move, by 4.8 amu^½ Å in mass-weighted distance, and give 1.35 eV to phonons, so the emission peaks at 1.78 eV. Of that relaxation, 0.41 eV is the correction for the cell's size, mostly for the ions' polarisation beyond it. The motion and its forces are only those within the cell. By the forces that set off that motion, the phonons' mean energy is 54 meV, and so the Huang–Rhys factor is 25. That makes the band 0.64 eV wide at half its height in the cold, and 0.72 eV at 300 K. The two states' parabolas cross 0.59 eV up, which is the classical barrier to capture without light. Any error in HSE06's gap passes into these energies. This capture is at the level (0/−1), 1.78 eV above the valence-band top and 3.13 eV below the conduction-band bottom. That isn't among the levels above, since the state at a charge of 0 misses being stable by 0.41 eV where it comes nearest. In that state, with one unpaired electron and 67% of the atoms' spin on one N, it has 2 Ta at 2.03 to 2.12 Å and 1 La at 2.69 Å, where O had 2 Ta at 1.92 to 2.10 Å, and lies 0.3 Å off the site. Stiff modes rule the phonons' mean energy, so the Huang–Rhys factor is a lower bound. In our tests in GaN, this method's emission peaks were 0.15 to 0.9 eV too low.", "At a charge of +3 at least one starting structure didn't settle, or rearranged the whole cell, and is left out.", "The levels on the other sites are only for information, and are from r²SCAN's energies in the first supercell, counted from HSE06's valence-band top. On O1 it costs 0.26 eV less in mid-gap, and has (+3/+2) at 1.24 eV; (+2/−1) at 1.88 eV. On O3 it costs 0.10 eV more in mid-gap, and has (+3/+2) at 1.50 eV; (+2/−1) at 2.14 eV.", "The closed shell at a charge of +1 came out unstable beside a stable open one, from whose structure it wasn't started. So a lower form or spin of it may have been missed, and its energy and levels aren't settled. That charge may be the lowest in mid-gap, so the energy there isn't settled.", "These numbers aren't settled, and are only for information. The charges that came out stable are +3, +2 and −1. With the Fermi level at the valence-band top, the formation energy came out at −0.05 eV at a charge of +1. Counted from the valence-band top, the runs put the level (+2/−1) at 2.19 eV. In mid-gap the formation energy came out at 1.62 eV.", "N₂ and O₂ are taken as no richer than at 1000 K and 1 bar, and all else is at 0 K. With the Fermi level less than 1.24 eV above the valence-band top, or less than 0.84 eV below the conduction-band bottom, its energy is below zero, so it would form until it had pushed the Fermi level back.", "Its structure at a charge of +1 isn't described here, and may differ by bonds that are broken or made. Only the nearest neighbours are listed, so longer bonds may be left out. An element's sites are numbered in the order in which the structure lists them. In such a compound of Ta, HSE06's gap may be too wide as well as too narrow, and the levels' depths err with it. The edges' error also passes into the formation energies of charged states, and of those with a shallow or localised carrier.", "Another form of this crystal is 5 meV per atom lower, so this one may be unstable to a distortion that this supercell can't hold."]}, "run_times": {"this_property": ["Our DFT code, HSE06 single point with band energies (12 atoms, 36 k-points, bands at 6 k-points): 65 s on 16 vCPUs (AMD EPYC).", "Our DFT code, r²SCAN single point with band energies (12 atoms, 135 k-points, bands at 4 k-points): 10 s on 4 vCPUs (AMD EPYC).", "Our DFT code, r²SCAN DFPT Γ-point phonons, permittivity and Born charges with their ground state (12 atoms, 48 k-points, further k-points of its own for the field's response): 23 s on 16 vCPUs (AMD EPYC).", "pydefect, finite-size charge corrections, 93 runs: 2 to 4 s each on 4 vCPUs, summing to 4.2 min.", "Its runs, timed or not, include those on the perfect crystal, and any on an element, but not those behind its hull of competing phases."]}}